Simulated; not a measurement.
{"formula": "Cr3Ni7", "space_group": "C2/m", "property": "plasma frequency and Fermi velocity", "method": {"name": "r²SCAN", "program": "The DFT code and BoltzTraP2 26.3.1", "known_error": "In our tests on 28 metals, its plasma frequencies missed the measured ones by 13% in the median and were mostly too high, most of all in the magnets Fe and FeSn, at 1.7 and 2.6 times the measured."}, "notes": ["BoltzTraP2 interpolated the bands from 5430 irreducible k-points. The sums over the Fermi surface are at 300 K, without spin–orbit coupling. The plasma frequency is Drude's, unscreened. All electrons are taken to have one mean free path λ, which isn't calculated. Correlations that make electrons heavier are left out.", "These are the figures of the magnetic order that is given, and can change much with that order.", "The remaining notes are on the crystal's structure and ground state.", "r²SCAN puts the magnetic metals Cr, Fe and Co too low in energy beside many of their compounds, so one that has been made can seem unstable, most of all where that element is among its competing phases.", "r²SCAN can give a metal moments that are too large, or that the real one lacks, and can choose the wrong order."], "structure": {"cell": {"a": 12.777, "b": 3.526, "c": 5.02, "beta": 100.74}, "sites": [["Cr", "2a", 0, 0, 0], ["Cr", "4i", 0.199, 0, 0.6038], ["Ni", "2c", 0, 0, 0.5], ["Ni", "4i", 0.1997, 0, 0.0986], ["Ni", "4i", 0.4012, 0, 0.1992], ["Ni", "4i", 0.4006, 0, 0.7003]], "relaxed_in": "r²SCAN", "starting_structure": "a calculated one from the Alexandria database"}, "values": {"plasma_frequency_eV": 2.22, "rms_fermi_velocity_1e5_m_per_s": 1.36, "resistivity_times_mean_free_path_1e-16_ohm_m2": 15.8, "lowest_plasma_frequency_eV": 1.58, "highest_plasma_frequency_eV": 3.0, "resistivity_times_mean_free_path_along_best_axis_1e-16_ohm_m2": 10.0, "resistivity_times_mean_free_path_along_worst_axis_1e-16_ohm_m2": 27.3}, "ground_state": {"method": "r²SCAN", "program": "dft", "energy_above_hull_meV_per_atom": 33, "magnetic_order": "antiferromagnetic"}, "notes_on_the_results": {"notes": ["The plasma frequency is 3.00 eV at 3° from c, 1.81 along b and 1.58 at 3° from the normal to the bc plane, with a root mean square of 2.22. On their own k-mesh, these sums have 1.13 states per eV and atom at the Fermi level.", "The resistivity times λ is 10.0 × 10⁻¹⁶ Ω m² at 3° from c, 18.5 along b and 27.3 at 3° from the normal to the bc plane, with a harmonic mean of 15.8."]}, "run_times": {"this_property": ["r²SCAN single point with band energies, 46 runs (20 atoms, 432 k-points, spin-polarised): from 42 s (bands at 135 k-points) to 2.9 min (bands at 236 k-points) on 16 vCPUs, summing to 65 min.", "BoltzTraP2, band interpolation and Boltzmann transport, 4 runs (20 atoms): from 6 s (38 bands, 99 irreducible k-points) to 25 s (40 bands, 1,914 irreducible k-points) on 4 vCPUs (AMD EPYC), summing to 48 s.", "BoltzTraP2, band interpolation and Boltzmann transport (20 atoms, 40 bands, 5,430 irreducible k-points): 81 s on 32 vCPUs (AMD EPYC).", "Together these used 18 vCPU-hours."]}}